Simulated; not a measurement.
{"formula": "Sr2Pt3Ga4Al", "space_group": "P-4m2", "property": "relaxed structure and formation energy", "method": {"name": "r²SCAN", "program": "our DFT code", "known_error": "On alloys and other crystals with few anions or none in our tests, it missed measured formation enthalpies by 0.05 eV per atom and volumes by 1.5% on average. Its competing phases and elements may have used any of our builds. Put on one zero, their energies agreed within 0.13 meV per atom in nine of ten, but about one magnetic run in fifty ended in another state."}, "notes": ["A learned potential took the relaxation's first steps, and DFT finished it. No distortion of lower symmetry was looked for, except any that an order of spins or orbitals brings, so the crystal may be unstable against one.", "The values with spin–orbit coupling rest on a further run, with no atom moved. All the others leave it out. In our tests on six compounds, our DFT code and VASP differed by 0.01 eV per atom on average in the coupling's effect on the formation energy.", "The hull is built from a list of measured and predicted phases of these elements, in the same method. Most of those were relaxed by a learned potential and then loosely by DFT, which in a few left the potential's cell as it was.", "In our tests the cohesive energies of 22 transition metals missed by 0.4 eV per atom on average, and a compound carries its elements' errors in proportion.", "The states at the Fermi level are averaged over about 0.1 eV.", "A label such as Pt1 counts that element's sites, in the structure's order.", "The formation energy is relative to fcc Sr (ferromagnetic in r²SCAN, unlike the real metal; the moments lower that metal by about 8 meV per Sr atom), fcc Pt, α-Ga and fcc Al.", "Our list of phases has no other structure of this formula, so none was compared."], "structure": {"cell": {"a": 4.279, "c": 10.876}, "sites": [["Sr", "2g", 0, 0.5, 0.253], ["Pt", "1a", 0, 0, 0], ["Pt", "2g", 0, 0.5, 0.6271], ["Ga", "1c", 0.5, 0.5, 0.5], ["Ga", "1d", 0, 0, 0.5], ["Ga", "2g", 0, 0.5, 0.8632], ["Al", "1b", 0.5, 0.5, 0]], "relaxed_in": "r²SCAN", "before_relaxation": {"source": "a calculated one from the Alexandria database", "space_group": "P-4m2", "cell": {"a": 4.282, "c": 11.113}, "sites": [["Sr", "2g", 0, 0.5, 0.2529], ["Pt", "1a", 0, 0, 0], ["Pt", "2g", 0, 0.5, 0.6293], ["Ga", "1c", 0.5, 0.5, 0.5], ["Ga", "1d", 0, 0, 0.5], ["Ga", "2g", 0, 0.5, 0.8617], ["Al", "1b", 0.5, 0.5, 0]]}}, "values": {"formation_energy_eV_per_atom": -0.829, "energy_above_hull_meV_per_atom": 64, "cohesive_energy_eV_per_atom": 4.39, "band_gap_eV": 0.0, "states_at_fermi_level_per_eV_per_atom": 0.46, "unenhanced_sommerfeld_coefficient_mJ_per_K2_per_mol_of_atoms": 1.07, "density_g_per_cm3": 8.89, "volume_Å3_per_atom": 19.91, "magnetic_order": "none", "formation_energy_with_spin_orbit_eV_per_atom": -0.811, "band_gap_with_spin_orbit_eV": 0.0, "states_at_fermi_level_with_spin_orbit_per_eV_per_atom": 0.44, "dimensions_of_bonding": 3, "is_polar": false, "nearest_neighbours_Å": {"Pt–Ga": 2.55, "Ga–Al": 2.61, "Sr–Ga": 3.28}, "neighbours": {"Sr": "8 Ga (4 at 3.28 and 4 at 3.43 Å), 6 Pt (4 at 3.29 and 2 at 3.49 Å) and 2 Al at 3.49 Å", "Pt1": "4 Ga at 2.61 Å, 4 Al at 3.03 Å and 4 Sr at 3.49 Å [distorted cuboctahedron]", "Pt2": "5 Ga (4 at 2.55 and 1 at 2.57 Å) and 4 Sr at 3.29 Å", "Ga1 and Ga2": "4 Pt at 2.55 Å, 4 Ga at 3.03 Å and 4 Sr at 3.43 Å [distorted cuboctahedron]", "Ga3": "3 Pt (1 at 2.57 and 2 at 2.61 Å), 2 Al at 2.61 Å and 4 Sr at 3.28 Å", "Al": "4 Ga at 2.61 Å, 4 Pt at 3.03 Å and 4 Sr at 3.49 Å [distorted cuboctahedron]"}, "lowest_mixture_of_other_formulas": [{"formula": "SrPtGa2", "space_group": "Cmcm", "share_of_atoms": 0.667, "formation_energy_eV_per_atom": -0.835, "structure_is_by_analogy": true}, {"formula": "Pt2Al3", "space_group": "P-3m1", "share_of_atoms": 0.167, "formation_energy_eV_per_atom": -1.083, "structure_is_from": "the Materials Project"}, {"formula": "SrPt2Ga2", "space_group": "P4/nmm", "share_of_atoms": 0.167, "formation_energy_eV_per_atom": -0.935, "structure_is_from": "Alexandria"}], "energy_above_that_mixture_meV_per_atom": 64}, "notes_on_the_results": {"notes": ["No lower state came from starting with parallel or opposed spins."]}, "run_times": {"relaxation_and_ground_state": ["The learned potential PET-MAD, first guess at the structure, which DFT may not use (10 atoms): 14 s on 4 vCPUs (AMD EPYC).", "Our DFT code, r²SCAN single point, 9 runs (10 atoms): from 11 s (192 k-points, light settings) to 29 s (192 k-points, spin-polarised, light settings) on 4 vCPUs (AMD EPYC), summing to 2.9 min.", "Our DFT code, r²SCAN single point, 3 runs (20 atoms, spin-polarised, light settings): from 14 s (98 k-points) to 18 s (96 k-points) on 16 vCPUs (AMD EPYC), summing to 49 s.", "Our DFT code, r²SCAN relaxation, 2 runs (10 atoms, 5 steps): 12 s (196 k-points) and 17 s (432 k-points) on 16 vCPUs (AMD EPYC).", "Our DFT code, r²SCAN single point with band energies (10 atoms, 256 k-points, bands at 121 k-points): 14 s on 16 vCPUs (AMD EPYC).", "Our DFT code, r²SCAN single point with density of states (10 atoms, 147 k-points, 1,176-point k-mesh for the density of states): 17 s on 16 vCPUs (AMD EPYC).", "Our DFT code, r²SCAN+SOC single point with density of states (10 atoms, 147 k-points, 1,176-point k-mesh for the density of states): 37 s on 16 vCPUs (AMD EPYC).", "Together these used 51 vCPU-minutes."]}}